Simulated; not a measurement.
{"formula": "WFePt6", "space_group": "C2/m", "property": "plasma frequency and Fermi velocity", "method": {"name": "r²SCAN", "program": "The DFT code and BoltzTraP2 26.3.1", "known_error": "In our tests on 28 metals, its plasma frequencies missed the measured ones by 13% in the median and were mostly too high, most of all in the magnets Fe and FeSn, at 1.7 and 2.6 times the measured."}, "notes": ["BoltzTraP2 interpolated the bands from 3727 irreducible k-points. The sums over the Fermi surface are at 300 K, without spin–orbit coupling. The plasma frequency is Drude's, unscreened. All electrons are taken to have one mean free path λ, which isn't calculated. Correlations that make electrons heavier are left out.", "These are the figures of the magnetic order that is given, and can change much with that order.", "The remaining notes are on the crystal's structure and ground state.", "r²SCAN puts the magnetic metals Cr, Fe and Co too low in energy beside many of their compounds, so one that has been made can seem unstable, most of all where that element is among its competing phases.", "r²SCAN can give a metal moments that are too large, or that the real one lacks, and can choose the wrong order."], "structure": {"cell": {"a": 8.786, "b": 3.903, "c": 7.815, "beta": 116.56}, "sites": [["W", "2a", 0, 0, 0], ["Fe", "2c", 0, 0, 0.5], ["Pt", "4i", 0.2511, 0, 0.3762], ["Pt", "4i", 0.2487, 0, 0.8744], ["Pt", "4i", 0.4975, 0, 0.7543]], "relaxed_in": "r²SCAN", "starting_structure": "a calculated one from the Alexandria database"}, "values": {"plasma_frequency_eV": 3.87, "rms_fermi_velocity_1e5_m_per_s": 3.81, "resistivity_times_mean_free_path_1e-16_ohm_m2": 13.7, "lowest_plasma_frequency_eV": 3.51, "highest_plasma_frequency_eV": 4.48, "resistivity_times_mean_free_path_along_best_axis_1e-16_ohm_m2": 11.3, "resistivity_times_mean_free_path_along_worst_axis_1e-16_ohm_m2": 15.4, "spin_polarisation_of_current_percent": 4}, "ground_state": {"method": "r²SCAN", "program": "dft", "energy_above_hull_meV_per_atom": 24, "magnetic_order": "ferromagnetic"}, "notes_on_the_results": {"notes": ["The plasma frequency is 4.48 eV at 6° from the normal to the bc plane, 3.53 at 6° from c and 3.51 along b, with a root mean square of 3.87.", "The resistivity times λ is 11.3 × 10⁻¹⁶ Ω m² at 6° from the normal to the bc plane and 15.4 across that direction, with a harmonic mean of 13.7.", "The mean plasma frequency is 2.78 eV for the majority spin and 2.68 eV for the minority spin, which add in squares. In these sums the two spins have 0.30 and 0.29 states per eV and atom, with root-mean-square velocities of 3.82 and 3.79 × 10⁵ m/s. With one relaxation time, the current's spin polarisation is 4%, in favour of the majority spin."]}, "run_times": {"this_property": ["r²SCAN single point with band energies, 15 runs (8 atoms, 810 k-points, spin-polarised): from 27 s to 47 s (both of those: bands at 532 k-points) on 16 vCPUs (AMD EPYC), summing to 7.7 min.", "BoltzTraP2, band interpolation and Boltzmann transport, 3 runs (8 atoms, 11 bands): from 5 s (163 irreducible k-points) to 18 s (1,363 irreducible k-points) on 4 vCPUs (AMD EPYC), summing to 30 s.", "BoltzTraP2, band interpolation and Boltzmann transport (8 atoms, 11 bands, 3,727 irreducible k-points): 90 s on 32 vCPUs (AMD EPYC).", "Together these used 2.9 vCPU-hours."]}}